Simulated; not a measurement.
{"material": "amorphous SiO₂/largely crystalline HfO₂ with an oxide layer of 75% Nb and 25% B", "family": "dipole layers between amorphous silica and largely crystalline hafnia", "design": {"dopant": "Nb", "codopant": "B", "share": 25}, "added_cations_1e14_per_cm2": {"B": 1.81, "Nb": 5.44}, "method": "Learned potentials made this structure. NEP89 quenched the two films, and PET-MAD relaxed them, and then, with every mass set to 25 u, melted the middle of the stack at 5000 K, held it at 3200 K for 4.5 ps, cooled it to 1400 K in 9 ps and then to 100 K, and relaxed it. r²SCAN at 500 eV (PAW, Γ point, dipole correction) then relaxed it for up to 12 steps, towards 0.12 eV/Å. Atoms tagged 0 stayed where the potentials put them, and those tagged 2 moved as one body. The undoped stacks' and crystalline oxides' values were calculated beforehand in the DFT code, with the same PAW files. A threshold shift is the vacuum step of a blank, which is the same stack with a layer of HfO₂, less this stack's.", "check_against_measurements": "This method missed its check: for six elements, differences between mean shifts were 0.32 V off, where 0.25 was allowed and predicting no change gives 0.44. That supports a large change's direction, and not its size. The other quantities are unchecked. No measured shift was compared for B. No measured shift was compared for Nb.", "limits": "There is no silicon channel, gate metal or fixed charge, and the layer was put at the interface by hand. The potentials have no explicit long-range electrostatics. PET-MAD's energies favour large dipoles more than r²SCAN's do, so it probably exaggerates differences between layers. The slab's free faces can set its gap. The melt's height is fixed by an assumed volume for each oxide, which the added thickness mostly repeats.", "note": "This is one small glass. Its step scatters from glass to glass by 0.6 to 1.2 V, depending on the layer, so only the mean of many is a prediction. A state's shares are as the DFT code divides it among the atoms, and another division would give other shares.", "zero_of_the_shifts": "The blank only adds HfO₂ to HfO₂, which should shift nothing, yet its vacuum step lies 0.26 ± 0.05 V from that of the stack with no layer, for an unknown cause. So the zero of these shifts is unsure by about that much, and those from the blank were mostly more negative than the measured ones. This layer's mean shift is negative from the blank and positive from the stack with no layer, so the calculation doesn't show which way it moves a threshold.", "threshold_shift_of_all_cells_V": {"mean": -0.247, "standard_error": 0.063, "cells": 122, "mean_from_the_stack_with_no_layer": 0.011}, "r2SCAN": {"vacuum_step_hafnia_less_silica_eV": -2.993, "slab_gap_eV": 1.842, "highest_filled_state_shares": {"Si": 0.04, "O": 0.96, "Hf": 0.0, "B": 0.0, "Nb": 0.0}, "lowest_empty_state_shares": {"Si": 0.0, "O": 0.33, "Hf": 0.04, "B": 0.0, "Nb": 0.63}, "threshold_shift_V": 1.453, "largest_force_left_eV_per_angstrom": 0.063, "dopants": {"B": {"effective_coordination_number": 2.97, "oxygen_bond_angstrom": 1.381, "share_of_its_oxygens_on_Si": 0.17, "share_of_its_oxygens_on_Hf": 0.83}, "Nb": {"effective_coordination_number": 4.77, "oxygen_bond_angstrom": 1.933, "share_of_its_oxygens_on_Si": 0.17, "share_of_its_oxygens_on_Hf": 0.62}}, "Si_O_Si_bridges": 44, "oxygens_on_one_Si": 9, "O_O_bonds": 0}, "structure_from_the_learned_potentials": {"cell_angstrom": [10.5, 10.5, 30.0], "elements": "Si O Si O O O O Si Si Si O Si Si O O O O O Si O O O Si Si O O Si O O Si Si O Si O O O O O Si O O Si O O O O O Si Si O O O O Si Si O O O O O O Si Si O O O O Si O Si O O O Hf Hf O Hf Hf O Hf Hf O O O O O O O O O Hf Hf Hf O O O O O O O Hf Hf Hf Hf O O O O Hf O O O Hf O O Hf O O O O O Hf O O O O O Hf O O O O Hf O Hf Hf Hf Hf O O O O O Hf O B O Nb O O O O O O O Nb O Nb O O Nb O O O B Nb O O Nb O", "tags": "11111001000011011001110101010110000100111000010100101100000111001011101122211121121121111122211112121112121211111212221211212212111211111211122111111111111111111111111111", "positions_angstrom": [[6.252, 5.877, 9.738], [9.872, 9.603, 12.768], [1.803, 4.185, 10.677], [3.844, 1.3, 12.199], [7.18, 0.326, 9.912], [4.228, 0.771, 6.146], [3.615, 0.023, 8.5], [0.675, 6.697, 10.131], [8.544, 1.323, 6.262], [1.654, 8.799, 6.766], [7.317, 7.693, 6.243], [6.32, 3.353, 6.298], [6.592, 4.656, 12.547], [7.615, 2.782, 10.259], [10.498, 6.438, 8.687], [6.896, 6.983, 16.46], [0.683, 5.315, 11.002], [3.289, 8.769, 6.597], [4.272, 9.977, 7.115], [6.833, 5.707, 11.285], [1.339, 0.69, 12.694], [10.235, 7.172, 13.772], [1.027, 1.058, 5.977], [6.225, 2.898, 9.366], [3.034, 5.487, 8.163], [5.075, 2.07, 10.14], [7.544, 6.204, 6.885], [10.352, 7.741, 11.049], [8.376, 9.32, 8.126], [5.265, 1.978, 11.751], [7.97, 1.325, 11.081], [3.107, 3.1, 7.272], [0.102, 6.146, 7.107], [7.594, 2.522, 5.713], [7.888, 10.376, 5.846], [9.119, 1.673, 12.42], [9.104, 5.886, 6.578], [1.35, 9.315, 8.308], [2.314, 1.408, 11.649], [9.45, 0.603, 10.306], [2.225, 7.193, 9.954], [2.081, 4.222, 7.807], [1.308, 1.248, 7.582], [0.946, 4.78, 6.8], [2.177, 1.953, 5.199], [1.87, 2.966, 11.691], [8.712, 1.345, 7.906], [1.744, 4.442, 14.435], [7.343, 9.203, 6.846], [6.665, 4.953, 6.305], [2.599, 5.509, 13.521], [1.139, 9.95, 5.719], [4.051, 7.904, 14.738], [3.424, 6.14, 9.606], [8.544, 0.18, 9.03], [5.803, 9.532, 7.238], [6.145, 2.661, 7.776], [0.892, 7.412, 6.457], [7.179, 6.339, 8.464], [7.904, 4.05, 13.269], [1.437, 3.661, 9.182], [10.267, 0.637, 13.075], [2.012, 0.276, 8.694], [4.918, 3.121, 5.461], [3.254, 4.919, 10.67], [10.025, 1.533, 5.617], [1.942, 0.793, 10.202], [0.141, 8.228, 12.551], [5.727, 4.428, 9.379], [3.613, 2.255, 5.972], [4.896, 6.807, 9.725], [5.937, 5.493, 13.846], [1.86, 9.732, 22.952], [8.866, 8.06, 24.083], [0.127, 5.624, 22.474], [0.091, 6.407, 20.548], [8.871, 2.737, 21.855], [7.172, 0.748, 19.595], [8.875, 4.634, 22.98], [6.387, 0.99, 16.404], [5.152, 7.786, 20.322], [7.117, 6.815, 24.21], [3.601, 6.357, 20.521], [7.126, 1.224, 21.678], [5.364, 1.668, 23.657], [3.47, 1.021, 21.563], [5.608, 7.474, 18.42], [1.985, 10.402, 18.821], [8.872, 1.994, 19.8], [8.016, 2.176, 15.885], [3.607, 0.333, 23.49], [7.108, 0.332, 23.501], [5.363, 8.069, 24.076], [3.6, 8.813, 17.351], [3.635, 3.669, 21.484], [8.625, 7.51, 18.52], [1.607, 2.244, 19.827], [3.618, 9.255, 24.793], [4.533, 5.994, 16.361], [8.867, 1.664, 23.673], [7.185, 5.966, 18.399], [9.239, 2.979, 14.319], [3.872, 0.249, 19.675], [3.627, 5.627, 22.473], [7.359, 4.598, 16.775], [1.866, 1.668, 23.655], [7.141, 6.65, 20.501], [1.855, 7.161, 22.276], [5.009, 3.117, 18.331], [4.818, 0.898, 17.768], [5.662, 4.806, 18.97], [0.436, 8.994, 20.388], [1.864, 2.751, 21.869], [5.377, 4.641, 22.97], [7.68, 10.452, 17.711], [0.106, 0.33, 23.5], [5.357, 7.16, 22.27], [3.616, 6.813, 24.213], [5.708, 9.789, 19.975], [0.112, 9.25, 24.801], [10.156, 1.205, 14.568], [0.022, 0.468, 19.642], [7.106, 9.253, 24.801], [0.354, 4.01, 13.819], [1.876, 4.638, 22.971], [0.117, 6.809, 24.219], [7.136, 3.763, 21.424], [7.132, 5.625, 22.472], [0.108, 3.707, 21.507], [8.668, 9.92, 20.079], [2.631, 3.131, 14.816], [5.365, 9.733, 22.941], [0.365, 5.666, 17.317], [1.35, 7.283, 18.183], [8.244, 8.672, 16.852], [9.147, 7.962, 20.403], [5.414, 2.784, 21.937], [1.862, 8.064, 24.081], [10.267, 9.642, 17.593], [5.248, 1.969, 20.009], [0.108, 1.097, 21.616], [8.869, 7.157, 22.275], [8.86, 9.728, 22.955], [1.844, 7.501, 20.172], [5.452, 3.522, 12.299], [1.064, 2.936, 18.752], [9.649, 6.864, 16.125], [5.907, 5.01, 15.654], [3.154, 2.793, 17.597], [8.966, 4.726, 18.567], [6.958, 2.331, 18.115], [4.79, 1.017, 15.12], [3.408, 8.876, 20.345], [1.478, 8.272, 15.617], [9.852, 3.917, 16.253], [2.394, 7.249, 14.301], [5.257, 3.27, 16.171], [1.556, 9.39, 17.157], [1.175, 4.251, 18.483], [0.106, 2.117, 18.069], [5.016, 7.991, 16.522], [6.648, 1.231, 12.172], [6.26, 9.384, 16.074], [8.921, 8.746, 15.023], [9.614, 7.576, 14.944], [8.822, 3.093, 17.606], [2.107, 0.423, 16.147], [1.598, 5.538, 15.705], [3.35, 1.826, 15.966], [1.784, 8.23, 12.822]]}, "structure_after_r2SCAN": {"cell_angstrom": [10.5, 10.5, 30.0], "elements": "Si O Si O O O O Si Si Si O Si Si O O O O O Si O O O Si Si O O Si O O Si Si O Si O O O O O Si O O Si O O O O O Si Si O O O O Si Si O O O O O O Si Si O O O O Si O Si O O O Hf Hf O Hf Hf O Hf Hf O O O O O O O O O Hf Hf Hf O O O O O O O Hf Hf Hf Hf O O O O Hf O O O Hf O O Hf O O O O O Hf O O O O O Hf O O O O Hf O Hf Hf Hf Hf O O O O O Hf O B O Nb O O O O O O O Nb O Nb O O Nb O O O B Nb O O Nb O", "tags": "11111001000011011001110101010110000100111000010100101100000111001011101122211121121121111122211112121112121211111212221211212212111211111211122111111111111111111111111111", "positions_angstrom": [[6.155, 5.918, 9.674], [9.564, 9.738, 12.675], [1.73, 4.245, 10.68], [3.664, 1.298, 12.16], [7.125, 0.337, 9.852], [4.228, 0.771, 6.146], [3.615, 0.023, 8.5], [0.598, 6.746, 10.135], [8.544, 1.323, 6.262], [1.654, 8.799, 6.766], [7.317, 7.693, 6.243], [6.32, 3.353, 6.298], [6.259, 4.727, 12.497], [7.456, 2.834, 10.259], [10.498, 6.438, 8.687], [6.339, 7.163, 16.365], [0.605, 5.372, 11.017], [3.289, 8.769, 6.597], [4.272, 9.977, 7.115], [6.642, 5.733, 11.256], [1.092, 0.797, 12.687], [9.759, 7.32, 13.666], [1.027, 1.058, 5.977], [6.094, 2.948, 9.341], [3.034, 5.487, 8.163], [4.927, 2.108, 10.08], [7.544, 6.204, 6.885], [10.14, 7.781, 10.95], [8.376, 9.32, 8.126], [5.072, 1.978, 11.691], [7.808, 1.368, 11.023], [3.107, 3.1, 7.272], [0.102, 6.146, 7.107], [7.594, 2.522, 5.713], [7.888, 10.376, 5.846], [8.876, 1.813, 12.373], [9.104, 5.886, 6.578], [1.35, 9.315, 8.308], [2.13, 1.448, 11.639], [9.367, 0.668, 10.339], [2.15, 7.243, 9.971], [2.081, 4.222, 7.807], [1.308, 1.248, 7.582], [0.946, 4.78, 6.8], [2.177, 1.953, 5.199], [1.746, 3.023, 11.697], [8.712, 1.345, 7.906], [1.281, 4.603, 14.377], [7.343, 9.203, 6.846], [6.665, 4.953, 6.305], [2.188, 5.646, 13.496], [1.139, 9.95, 5.719], [3.576, 8.118, 14.657], [3.35, 6.192, 9.596], [8.544, 0.18, 9.03], [5.803, 9.532, 7.238], [6.145, 2.661, 7.776], [0.892, 7.412, 6.457], [7.179, 6.339, 8.464], [7.505, 4.165, 13.354], [1.422, 3.694, 9.188], [10.007, 0.759, 13.016], [2.012, 0.276, 8.694], [4.918, 3.121, 5.461], [3.172, 4.999, 10.699], [10.025, 1.533, 5.617], [1.844, 0.789, 10.2], [-0.237, 8.332, 12.446], [5.597, 4.476, 9.319], [3.613, 2.255, 5.972], [4.82, 6.87, 9.661], [5.477, 5.609, 13.706], [1.22, 9.984, 22.841], [8.226, 8.313, 23.972], [-0.513, 5.876, 22.363], [-0.535, 6.655, 20.446], [8.23, 2.982, 21.742], [6.556, 0.954, 19.477], [8.235, 4.887, 22.869], [5.862, 1.191, 16.288], [4.521, 8.041, 20.205], [6.476, 7.068, 24.099], [2.97, 6.612, 20.415], [6.493, 1.465, 21.564], [4.724, 1.921, 23.546], [2.856, 1.266, 21.455], [5.025, 7.69, 18.33], [1.352, 10.617, 18.717], [8.252, 2.24, 19.684], [7.543, 2.321, 15.822], [2.967, 0.585, 23.378], [6.468, 0.585, 23.39], [4.723, 8.321, 23.965], [3.034, 9.015, 17.254], [2.996, 3.922, 21.39], [8.028, 7.73, 18.41], [1.005, 2.46, 19.743], [2.978, 9.507, 24.682], [4.014, 6.181, 16.226], [8.226, 1.917, 23.562], [6.591, 6.188, 18.297], [8.852, 3.049, 14.279], [3.234, 0.512, 19.545], [2.986, 5.88, 22.362], [6.81, 4.78, 16.701], [1.225, 1.921, 23.544], [6.529, 6.905, 20.405], [1.215, 7.414, 22.165], [4.441, 3.374, 18.205], [4.233, 1.126, 17.61], [5.079, 5.042, 18.903], [-0.195, 9.235, 20.285], [1.228, 3.002, 21.766], [4.737, 4.894, 22.858], [7.086, 10.63, 17.632], [-0.535, 0.583, 23.389], [4.717, 7.413, 22.159], [2.976, 7.066, 24.102], [5.066, 10.038, 19.856], [-0.528, 9.503, 24.69], [9.811, 1.283, 14.527], [-0.585, 0.692, 19.548], [6.466, 9.506, 24.69], [-0.09, 4.142, 13.752], [1.236, 4.891, 22.86], [-0.523, 7.062, 24.108], [6.497, 4.008, 21.322], [6.491, 5.877, 22.361], [-0.532, 3.95, 21.408], [8.051, 10.156, 19.99], [2.138, 3.295, 14.8], [4.725, 9.986, 22.83], [-0.193, 5.869, 17.198], [0.756, 7.503, 18.097], [7.718, 8.866, 16.709], [8.515, 8.192, 20.29], [4.771, 3.026, 21.816], [1.222, 8.316, 23.97], [9.665, 9.814, 17.43], [4.617, 2.211, 19.882], [-0.531, 1.337, 21.51], [8.229, 7.41, 22.164], [8.22, 9.98, 22.844], [1.224, 7.764, 20.067], [5.202, 3.527, 12.248], [0.471, 3.144, 18.656], [9.093, 7.05, 16.004], [5.398, 5.201, 15.522], [2.59, 2.988, 17.55], [8.376, 4.951, 18.503], [6.369, 2.528, 18.002], [4.276, 1.196, 15.015], [2.786, 9.137, 20.237], [0.953, 8.422, 15.542], [9.327, 4.109, 16.196], [1.945, 7.383, 14.263], [4.716, 3.466, 16.069], [0.975, 9.583, 17.028], [0.575, 4.462, 18.401], [-0.48, 2.322, 17.986], [4.472, 8.204, 16.431], [6.457, 1.235, 12.104], [5.723, 9.571, 15.967], [8.342, 8.885, 14.849], [9.076, 7.74, 14.799], [8.24, 3.321, 17.539], [1.585, 0.602, 16.066], [1.077, 5.716, 15.626], [2.86, 1.979, 15.92], [1.388, 8.341, 12.782]]}, "run_times": ["melt and quench of 2 cells with the learned potential PET-MAD, 64 runs (170 atoms): 2,084 to 5,626 s each on 4 vCPUs (AMD EPYC, Intel Xeon).", "r²SCAN relaxation, 126 runs (170 atoms): 123 to 1,141 s each on 16 vCPUs (AMD EPYC, Intel Xeon).", "HSE06 single point, 4 runs (170 atoms): 560 to 1,243 s each on 16 vCPUs (Intel Xeon)."]}